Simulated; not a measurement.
{"formula": "In2Nb6VCl18", "space_group": "R-3", "property": "orbital make-up of the electronic states", "method": {"name": "r²SCAN+U (U = 1 eV on V), with Löwdin's projections of the states", "program": "our DFT code", "known_error": "In our tests on eleven compounds of Cr to Ni, VASP's U, which acts on other orbitals than our DFT code's, gave the d states 1 to 9 points more of the valence edge, in one made the lowest empty state another band's, and moved the d states' centre up by up to 0.4 eV and the anion's p down by up to 0.6 in the five where those were compared, while another choice of orbitals often changes a share by 10 to 60% of itself."}, "notes": ["Our DFT code projects the states on free atoms' orbitals, made orthogonal by Löwdin's method, and our own script averages over energy, so counts and shares are approximate.", "A shell's centre is the mean energy of the middle 80% of its filled states, over all its element's atoms, and its marks are the means around their 10% and 90% points. Its count includes its share of the bonds, so a formally empty shell has one too.", "Energies are from the valence-band top, and states are counted down to −17 eV. A shell may have gaps between its marks, so its centre is a mean and needn't be a level. Weight in a distant band can pull a mark far out, and the centre too.", "The U lowers the filled states of the shell that it acts on and raises the empty ones, so these figures depend on its size.", "The shares of the highest filled and the lowest empty state are means over any states that are degenerate with them. Those within 0.3 eV can differ, since a flatter band nearby can outweigh that state.", "The rest of the states lies in shells that aren't named, such as most elements' outer s, or in no orbital, as between the atoms. Most metals' empty p shells aren't projected on, so their neighbours' counts and shares take in part of that weight.", "These states are calculated without spin–orbit coupling, which would split In 5p.", "The remaining notes are on the crystal's structure and ground state.", "In our tests on five chlorides and bromides, the gap in r²SCAN with a U was up to 1.5 eV too narrow.", "r²SCAN+U can choose the wrong magnetic order, or give one to a crystal that really has none."], "caution": "The crystal's structure or ground state is in some doubt; see the notes after the results.", "structure": {"cell": {"a": 9.193, "c": 25.333}, "sites": [["In", "6c", 0, 0, 0.2787], ["Nb", "18f", 0.0438, 0.2017, 0.5471], ["V", "3a", 0, 0, 0], ["Cl", "18f", 0.0298, 0.2414, 0.942], ["Cl", "18f", 0.0484, 0.2438, 0.1675], ["Cl", "18f", 0.0507, 0.2364, 0.3889]], "relaxed_in": "r²SCAN+U (U = 1 eV on V)", "starting_structure": "a calculated one from the Materials Cloud three-dimensional crystals database, as copied in the data set Massive Atomic Diversity"}, "values": {"filled_shells": {"In 5s": {"electrons_per_atom": 2.0, "centre_eV": -3.66, "lower_mark_eV": -6.4, "upper_mark_eV": -2.5}, "In 5p": {"electrons_per_atom": 0.6, "centre_eV": null, "lower_mark_eV": null, "upper_mark_eV": -1.2}, "Nb 4d": {"electrons_per_atom": 3.7, "centre_eV": -3.27, "lower_mark_eV": -6.4, "upper_mark_eV": -1.1}, "V 3d": {"electrons_per_atom": 3.5, "centre_eV": -1.27, "lower_mark_eV": -4.2, "upper_mark_eV": -0.6}, "Cl 3p": {"electrons_per_atom": 5.3, "centre_eV": -4.64, "lower_mark_eV": -6.4, "upper_mark_eV": -2.7}}, "shares_within_0.3_eV_of_the_valence_band_top_percent": {"Nb 4d": 59, "Cl 3p": 31, "In 5p": 3, "In 5s": 3, "V 3d": 1, "the rest": 3}, "shares_within_0.3_eV_of_the_conduction_band_bottom_percent": {"Nb 4d": 80, "Cl 3p": 14, "In 5p": 3, "the rest": 3}, "shares_of_the_highest_filled_state_percent": {"Nb 4d": 57, "Cl 3p": 36, "In 5s": 5, "the rest": 3}, "shares_of_the_lowest_empty_state_percent": {"Nb 4d": 79, "In 5p": 9, "Cl 3p": 9, "the rest": 3}, "other_spins_edge_below_the_valence_band_top_eV": 0.0, "other_spins_edge_above_the_conduction_band_bottom_eV": 0.0, "top_and_bottom_have_opposite_spins": true}, "ground_state": {"method": "r²SCAN+U", "program": "our DFT code", "energy_above_hull_meV_per_atom": 9, "magnetic_order": "ferromagnetic", "kind_of_order_is_decided_in_this_method": false}, "notes_on_the_results": {"notes": ["Part of In 5p lies far down, among the s bands, which pull its lower mark down to −9.5 eV, and can pull its centre too, which comes out at −4.81 eV, so neither is given as a value.", "The remaining notes are on the crystal's structure and ground state.", "The magnetic order is undecided, since the lowest states are too close to rank with confidence. The spins lie 9.2 Å or more apart and hardly couple, so they would be paramagnetic at all but the lowest temperatures."]}, "run_times": {"this_property": ["Our DFT code, r²SCAN+U single point with density of states (27 atoms, 4×4×4 k-mesh, 8×8×8 k-mesh for the density of states, spin-polarised): 2.3 min on 16 vCPUs (AMD EPYC)."]}}